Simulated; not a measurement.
{"formula": "Tl5NpS5", "space_group": "P-1", "property": "magnetic ground state among collinear orders", "method": {"name": "r²SCAN+rVV10", "program": "dft", "known_error": "On compounds of Ce, Yb and the actinides in our tests, it told rightly whether a magnet has a net moment or is an antiferromagnet in 29 of 41, and gave moments to 30 of 43 that have no magnetic order."}, "notes": ["The moments are spins alone, and a site's is that within a sphere whose radius is about 0.4 of its atom's shortest bond.", "A label such as S2 counts that element's sites, in the structure's order.", "The values with spin–orbit coupling rest on a further run, with no atom moved and the spins started along c. All the others leave it out. A small change in an actinide's spin doesn't show that the coupling matters little.", "A partly filled 5f shell has several states in r²SCAN, and a calculation can end in one that is up to 0.1 eV per atom above the lowest, with another gap and another ranking of the magnetic orders. An order of the 5f electrons can distort a crystal far more here than it really does: in our tests it strained a cubic one by 3.5%.", "The moments on neptunium are the spins alone, without the orbital moment, which opposes the spin and is usually as large or larger. The real moments on neptunium, and their order, may be quite different, or they may vanish.", "r²SCAN puts the filled 5f levels of neptunium too high and the empty ones too low, so the real gap may be much wider than r²SCAN's."], "caution": "Some of these results are doubtful; see the notes after them.", "values": {"magnetic_order": "antiferromagnetic", "kind_of_order_is_decided_in_this_method": true, "net_moment_μB_per_formula_unit": 0.0, "site_moments_μB": {"Np": [2.41, -2.41], "S2": [0.13, -0.13], "S3": [0.07, -0.07]}, "with_spin_orbit": {"sizes_of_spin_moments_μB": {"Np": 2.23}}, "without_it_on_the_same_k_points": {"sizes_of_spin_moments_μB": {"Np": 2.41}}, "list_of_orders_from_another_structure_or_filling": [{"order": "the ground state's order (spins opposed in all of the Np–Np pairs at 5.82 Å, half at 7.29 Å and all at 8.79 Å)", "energy_meV_per_magnetic_atom": -12.3}, {"order": "spins opposed in none of the Np–Np pairs at 5.82 Å, none at 7.29 Å and all at 8.79 Å", "energy_meV_per_magnetic_atom": -9.9}, {"order": "spins opposed in none of the Np–Np pairs at 5.82 Å, all at 7.29 Å and all at 8.79 Å", "energy_meV_per_magnetic_atom": -9.3}, {"order": "spins opposed in none of the Np–Np pairs at 5.82 Å, all at 7.29 Å and none at 8.79 Å", "energy_meV_per_magnetic_atom": -5.8}, {"order": "parallel spins", "energy_meV_per_magnetic_atom": 0}]}, "structure": {"cell": {"a": 5.851, "b": 7.222, "c": 8.737, "alpha": 66.59, "beta": 85.02, "gamma": 66.45}, "sites": [["Tl", "1a", 0, 0, 0], ["Tl", "2i", 0.3412, 0.2837, 0.7084], ["Tl", "2i", 0.3435, 0.397, 0.1894], ["Np", "1b", 0, 0, 0.5], ["S", "1f", 0.5, 0, 0.5], ["S", "2i", 0.0854, 0.7239, 0.7974], ["S", "2i", 0.1705, 0.6799, 0.3976]], "relaxed_in": "r²SCAN+rVV10", "starting_structure": "a calculated one from the Alexandria database"}, "ground_state": {"method": "r²SCAN+rVV10", "program": "dft", "energy_above_hull_meV_per_atom": 110}, "notes_on_the_results": {"notes": ["By their coarse meshes of k-points, the list's energies can be several meV off.", "The runs in the list of orders had another structure, spin state or filling of the orbitals than the ground state, so their energies don't measure the coupling of its spins.", "The crystal's relaxation began in space group C2/m with 11 atoms in the primitive cell, and didn't keep that symmetry.", "Spins are opposed in all of the Np–Np pairs at 5.85 Å and in all at 7.22 Å. The spins form alternating (111) layers, 4.9 Å apart. The pairs that S bridges at over 140° are Np–S–Np at 5.85 Å (180°), all opposed.", "This is the lowest state found from seven collinear starts. The list's distances and energies, per Np, are from rougher runs with fewer k-points, on the structure to which parallel spins first relaxed. With the two compared states relaxed and with the full k-points, this state lies 13.8 meV per Np below parallel spins. The list leaves out further states, from −0.4 up.", "Parallel spins gain 20 meV per Np by a distortion that changes the crystal's symmetry, to which an opposed order led, and the comparison allows for that. Much of that gain may come from another filling of the f orbitals, and not from the atoms' moves."]}}